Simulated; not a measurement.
{"formula": "C17H9ClN2O2", "space_group": "P-1", "property": "refractive index and optical absorption", "method": {"name": "r²SCAN+rVV10 by independent particles, moved to HSE06's gap, without excitons, local fields, phonons or spin–orbit coupling", "program": "dft", "known_error": "In our tests on three crystals of molecules or rare-gas atoms the refractive index was 6 to 9% too high, partly because their relaxed cells are denser than the measured ones."}, "notes": ["Local fields, which are strong in a molecule or a molecular ion, would lower the index most along its bonds, and can halve the birefringence, though they hardly changed a carbonate's.", "The onsets rest on HSE06's gap, which is too narrow in such crystals, and leave out excitons, which lower a real edge and so take back much of that error, or reverse it. In our two tests, that gap lay 0.3 and 0.4 eV above the measured edge of absorption.", "Coordinates of k are in the reciprocal axes of the conventional cell.", "The remaining notes are on the crystal's structure and ground state.", "In a crystal of molecules, the gap in r²SCAN+rVV10 was typically 35 to 45% narrower than by G₀W₀ in our tests."], "structure": {"cell": {"a": 7.807, "b": 8.083, "c": 12.512, "alpha": 71.87, "beta": 77.69, "gamma": 59.72}, "sites": [["C", "2i", 0.009, 0.3896, 0.3025], ["C", "2i", 0.0434, 0.7506, 0.6303], ["C", "2i", 0.0742, 0.4228, 0.6736], ["C", "2i", 0.1173, 0.1076, 0.7236], ["C", "2i", 0.119, 0.3047, 0.1155], ["C", "2i", 0.1739, 0.714, 0.5337], ["C", "2i", 0.2024, 0.3899, 0.5739], ["C", "2i", 0.2434, 0.0608, 0.6266], ["C", "2i", 0.2488, 0.5389, 0.5041], ["C", "2i", 0.2843, 0.2029, 0.5513], ["C", "2i", 0.2999, 0.2734, 0.0388], ["C", "2i", 0.3359, 0.3367, 0.1995], ["C", "2i", 0.3383, 0.7706, 0.0692], ["C", "2i", 0.3428, 0.2376, 0.933], ["C", "2i", 0.3862, 0.7343, 0.962], ["C", "2i", 0.4309, 0.2886, 0.0902], ["C", "2i", 0.4735, 0.7828, 0.1194], ["H", "2i", 0.019, 0.1093, 0.3479], ["H", "2i", 0.0845, -0.0045, 0.7842], ["H", "2i", 0.2121, 0.8274, 0.4817], ["H", "2i", 0.1999, 0.7821, 0.1153], ["H", "2i", 0.2397, 0.2273, 0.8927], ["H", "2i", 0.307, 0.9133, 0.615], ["H", "2i", 0.2853, 0.7187, 0.9234], ["H", "2i", 0.3442, 0.5116, 0.4279], ["H", "2i", 0.3777, 0.1765, 0.4743], ["O", "2i", 0.0253, 0.7053, 0.8963], ["O", "2i", 0.4004, 0.3592, 0.2706], ["N", "2i", 0.0335, 0.2814, 0.7469], ["N", "2i", 0.1467, 0.3487, 0.2083], ["Cl", "2i", 0.4106, 0.8259, 0.2533]], "relaxed_in": "r²SCAN+rVV10", "starting_structure": "a measured one from the Crystallography Open Database"}, "values": {"refractive_index_at_long_wavelengths": 1.9, "electronic_permittivity": 3.59, "refractive_index_at_589_nm": 1.98, "refractive_index_at_589_nm_by_polarisation": {"at 54° from a": 1.74, "at 24° from b": 2.03, "at 29° from c": 2.14}, "birefringence_at_long_wavelengths": 0.346, "birefringence_at_589_nm": 0.405, "abbe_number": 14, "onset_of_direct_absorption_at_1_per_μm_eV": 3.54, "onset_above_band_gap_eV": 0.23, "onset_of_direct_absorption_at_10_per_μm_eV": 3.9, "direct_absorption_at_589_nm_per_μm": 0, "efficiency_of_an_ideal_solar_cell_0.5_μm_thick_by_direct_absorption_percent": 1.2}, "ground_state": {"method": "r²SCAN+rVV10", "program": "dft", "energy_above_hull_meV_per_atom": 276, "magnetic_order": "none"}, "notes_on_the_results": {"notes": ["Every transition is moved up by 0.73 eV, which makes the least direct gap 3.32 eV, as in HSE06. That is also its band gap, to within 0.02 eV.", "The transition across r²SCAN+rVV10's least direct gap, at the zone-boundary point k = (0, 0, 0.5), is weak: its Kane energy 2|p|²/m is 0.01 eV, as a mean over polarisations. The first transition at that point whose mean Kane energy is 1 eV or more lies 0.80 eV higher.", "Some polarisation reaches 1 per μm at 3.44 eV, and at 3.89 eV all of them do, a spread of 0.45 eV. The first polarisation lies at 17° from c and the last at 48° from b, 83° apart. In between, the strongest absorption falls back to 1.8 per μm, at 3.68 eV.", "Up to 10 eV, the mean ε₂, smoothed by 0.1 eV, has peaks of 3.6 at 4.2 eV, 6.9 at 5.2 eV, 3.2 at 5.7 eV and 1.6 at 8.0 eV.", "The remaining notes are on the crystal's structure and ground state.", "Its volume ends 7% smaller than in the measured structure from which it began. The calculation leaves out thermal and zero-point expansion."]}, "run_times": {"this_property": ["HSE06 single point with band energies (62 atoms, 18 k-points, bands at 9 k-points): 51 s on 32 vCPUs (Intel Xeon).", "r²SCAN+rVV10 single point with independent-particle optics (62 atoms, 32 k-points, 260 bands, k·p interpolation between the k-points): 36 s on 16 vCPUs (AMD EPYC).", "r²SCAN+rVV10 single point with independent-particle optics (62 atoms, 32 k-points, 1 k-point for the optics, 88 empty bands): 28 s on 16 vCPUs (AMD EPYC).", "Together these used 44 vCPU-minutes."]}}